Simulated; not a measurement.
{"formula": "Sr2Au6ZnSn", "space_group": "C2/m", "property": "Mössbauer parameters", "of": {"nucleus": "119Sn"}, "method": {"name": "r²SCAN", "program": "dft", "known_error": "In our tests its isomer shifts missed 27 measured ones by 0.12 mm/s on average, and its splittings were typically a quarter off, and too large for tin(II)."}, "notes": ["The parameters are for atoms at rest. Velocities are for the γ ray of 23.87 keV. The splitting has the sign of eQVzz, for the excited level's tabulated quadrupole moment Q of −132 mb (Stone, IAEA, INDC(NDS)-0833, 2021).", "The isomer shift is against CaSnO₃ or SnO₂, from the density at the nucleus by a straight line that is fitted to the measured shifts of 27 sites. How well it ranks similar crystals hasn't been tested.", "Spin–orbit coupling is left out, which can move the gradients at and beside Au and Sn. In our tests it moved some heavy elements' by next to nothing, and Bi's in Bi₂Se₃ by over half."], "values": {"sites": {"Sn": {"isomer_shift_mm_per_s": 1.84, "quadrupole_splitting_mm_per_s": 0.84, "Vzz_1e21_V_per_m2": -10.1, "asymmetry": 0.17, "Vzz_axis": "along b"}}}, "structure": {"cell": {"a": 13.153, "b": 5.588, "c": 9.101, "beta": 134.01}, "sites": [["Sr", "4i", 0.249, 0, 0.789], ["Au", "4i", 0.2437, 0, 0.3903], ["Au", "8j", 0.0024, 0.2491, 0.7638], ["Zn", "2a", 0, 0, 0], ["Sn", "2d", 0, 0.5, 0.5]], "relaxed_in": "r²SCAN", "starting_structure": "a calculated one from the Alexandria database"}, "ground_state": {"method": "r²SCAN", "program": "dft", "energy_above_hull_meV_per_atom": 87, "magnetic_order": "none"}, "notes_on_the_results": {"notes": ["By Löwdin's projections, Sn's valence shell holds 1.52 s and 3.14 p electrons, of which the p orbital along the axis of Vzz holds 1.16 electrons, and the two across it 0.99 each on average. These counts move charge from anions to cations, so they compare only between sites with like neighbours, and to about 0.03 electron. In our tests an imbalance of under 0.2 electron followed the gradient poorly. In a few test crystals an s electron was worth about +3.6 mm/s of shift, and a p electron −0.4."]}, "run_times": {"this_property": ["r²SCAN single point with electric field gradients, 2 runs (10 atoms): 25 s (768 k-points) and 77 s (1,944 k-points) on 16 vCPUs (Intel Xeon).", "r²SCAN single point (10 atoms, 360 k-points): 40 s on 16 vCPUs (Intel Xeon).", "Together these used 38 vCPU-minutes."]}}